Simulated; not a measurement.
{"formula": "Sn6PoSe5", "space_group": "C2/m", "property": "Mössbauer parameters", "of": {"nucleus": "119Sn"}, "method": {"name": "r²SCAN+rVV10", "program": "dft", "known_error": "These runs use's own PAW data, which differ from the ground state's."}, "notes": ["The parameters are for atoms at rest. Velocities are for the γ ray of 23.87 keV. The splitting has the sign of eQVzz, for the excited level's tabulated quadrupole moment Q of −132 mb (Stone, IAEA, INDC(NDS)-0833, 2021). A site's number counts its element's sites in the structure's order.", "The isomer shift is against CaSnO₃ or SnO₂, from the density at the nucleus by a straight line that is fitted to the measured shifts of 27 sites. How well it ranks similar crystals hasn't been tested.", "Spin–orbit coupling is left out, which can move the gradients at and beside Sn and Po. In our tests it moved some heavy elements' by next to nothing, and Bi's in Bi₂Se₃ by over half.", "The remaining notes are on the crystal's structure and ground state.", "Nearly all the compounds of Po from which the hull is built are copies of like elements' compounds, so a missing competing phase is likelier than usual.", "The ground state's two gaps alone don't show whether spin–orbit coupling has inverted the bands."], "caution": "The crystal's structure or ground state is in some doubt; see the notes after the results.", "structure": {"cell": {"a": 7.416, "b": 12.921, "c": 7.435, "beta": 109.72}, "sites": [["Sn", "4i", 0.2593, 0, 0.738], ["Sn", "8j", 0.2399, 0.3257, 0.7446], ["Po", "2a", 0, 0, 0], ["Se", "2d", 0, 0.5, 0.5], ["Se", "4g", 0, 0.3304, 0], ["Se", "4h", 0, 0.1593, 0.5]], "relaxed_in": "r²SCAN+rVV10", "starting_structure": "a guess, made by putting other elements into another crystal's structure, with its cell estimated from like compounds, by learned potentials and a fit to DFT's volumes"}, "values": {"sites": {"Sn1": {"isomer_shift_mm_per_s": 3.61, "quadrupole_splitting_mm_per_s": 0.55, "Vzz_1e21_V_per_m2": -6.66, "asymmetry": 0.08, "Vzz_axis": "along its bonds to Po and Se"}, "Sn2": {"isomer_shift_mm_per_s": 3.65, "quadrupole_splitting_mm_per_s": 0.48, "Vzz_1e21_V_per_m2": -5.77, "asymmetry": 0.26, "Vzz_axis": "along its bonds to Po and Se"}}, "mean_isomer_shift_mm_per_s": 3.63}, "ground_state": {"method": "r²SCAN+rVV10", "program": "dft", "energy_above_hull_meV_per_atom": 55, "magnetic_order": "none"}, "notes_on_the_results": {"notes": ["By Löwdin's projections in the DFT code, Sn1's valence shell holds 1.87 s and 1.82 p electrons, of which the p orbital along the axis of Vzz holds 0.65 electrons, and the two across it 0.58 each on average; Sn2's valence shell holds 1.88 s and 1.79 p electrons, of which the p orbital along the axis of Vzz holds 0.64 electrons, and the two across it 0.58 each on average. These counts move charge from anions to cations, so they compare only between sites with like neighbours, and to about 0.03 electron. In our tests an imbalance of under 0.2 electron followed the gradient poorly. In a few test crystals an s electron was worth about +3.6 mm/s of shift, and a p electron −0.4.", "The remaining notes are on the crystal's structure and ground state.", "The ground state's bands, in r²SCAN+rVV10, touch or overlap only slightly, and that functional can close a real gap."]}, "run_times": {"this_property": ["r²SCAN+rVV10 single point with electric field gradients (12 atoms, 576 k-points): 20 s on 16 vCPUs (Intel Xeon).", "r²SCAN+rVV10 single point with electric field gradients on a coarser k-mesh as a check (12 atoms, 288 k-points): 48 s on 4 vCPUs (Intel Xeon).", "r²SCAN+rVV10 single point (12 atoms, 5×5×5 k-mesh): 58 s on 16 vCPUs (Intel Xeon).", "Together these used 24 vCPU-minutes."]}}